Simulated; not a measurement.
{"formula": "ErPdGa2", "space_group": "Cmcm", "property": "relaxed structure and formation energy", "method": {"name": "r²SCAN", "program": "our DFT code", "known_error": "On compounds of trivalent lanthanides with 4f in the core in our tests, it missed measured volumes by 1.5% and five formation enthalpies by 0.1 eV per atom on average. Its competing phases and elements may have used one too. Put on one zero, their energies agreed within 0.13 meV per atom in nine of ten, but about one magnetic run in fifty ended in another state."}, "notes": ["A learned potential took the relaxation's first steps, and DFT finished it. No distortion of lower symmetry was looked for, except any that an order of spins or orbitals brings, so the crystal may be unstable against one.", "The hull is built from a list of measured and predicted phases of these elements, in the same method. Most of those were relaxed by a learned potential and then loosely by DFT, which in a few left the potential's cell as it was.", "The states at the Fermi level are averaged over about 0.1 eV.", "Our list of phases has no other structure of this formula, so none was compared.", "Er is calculated as trivalent, with its 4f electrons held in the core, so their moment and levels are left out. Its PAW file is pslibrary's, regenerated with an added f projector that was set by agreement with VASP.", "Holding 4f in the core leaves false steps in formation energy from one lanthanide to the next. The energy above the hull mostly cancels these steps. A frozen 4f shell overstates the lanthanides' contraction. In our r²SCAN tests against measured cells, insulators' volumes were typically 2% too large with Pr or Nd and 1 to 2% too small with Dy to Tm, against 0.5% too large with Y, La or Lu."], "structure": {"cell": {"a": 4.378, "b": 10.006, "c": 6.543}, "sites": [["Er", "4c", 0, 0.0884, 0.25], ["Pd", "4c", 0, 0.7992, 0.25], ["Ga", "8f", 0, 0.3729, 0.0537]], "relaxed_in": "r²SCAN", "before_relaxation": {"source": "a calculated one from the Materials Project", "space_group": "Cmcm", "cell": {"a": 4.38, "b": 10.033, "c": 6.531}, "sites": [["Er", "4c", 0, 0.0879, 0.25], ["Pd", "4c", 0, 0.7992, 0.25], ["Ga", "8f", 0, 0.3727, 0.0538]]}}, "values": {"formation_energy_eV_per_atom": -0.862, "energy_above_hull_meV_per_atom": 0, "band_gap_eV": 0.0, "states_at_fermi_level_per_eV_per_atom": 0.36, "unenhanced_sommerfeld_coefficient_mJ_per_K2_per_mol_of_atoms": 0.85, "density_g_per_cm3": 9.57, "volume_Å3_per_atom": 17.92, "magnetic_order_without_4f_moments": "none", "dimensions_of_bonding": 3, "is_polar": false, "nearest_neighbours_Å": {"Ga–Ga": 2.57, "Pd–Ga": 2.63, "Er–Pd": 2.89}, "neighbours": {"Er": "3 Pd (1 at 2.89 and 2 at 3.04 Å) and 10 Ga (4 at 2.98, 2 at 3.12 and 4 at 3.33 Å)", "Pd": "6 Ga (2 at 2.63 and 4 at 2.64 Å) and 3 Er (1 at 2.89 and 2 at 3.04 Å)", "Ga": "2 Ga at 2.57 and 2.64 Å, 3 Pd (1 at 2.63 and 2 at 2.64 Å) and 5 Er (2 at 2.98, 1 at 3.12 and 2 at 3.33 Å)"}, "shortest_distances_of_other_pairs_Å": {"Er–Er": 3.72}, "lowest_mixture_of_other_formulas": [{"formula": "Er3Pd3Ga8", "space_group": "Immm", "share_of_atoms": 0.7, "formation_energy_eV_per_atom": -0.768, "structure_is_from": "Alexandria"}, {"formula": "ErPdGa", "space_group": "Pnma", "share_of_atoms": 0.3, "formation_energy_eV_per_atom": -0.963, "structure_is_from": "the Materials Project"}], "energy_above_that_mixture_meV_per_atom": -35}, "notes_on_the_results": {"notes": ["The formation energy is relative to hcp Er (taken without spin, though weak 5d moments would lower it by about 20 meV per atom), fcc Pd (ferromagnetic in r²SCAN, unlike the real metal; the moments lower it by about 10 meV per atom) and α-Ga.", "The relaxed crystal is itself among the listed phases, one from the Materials Project, and the Materials Project or the COD lists a sample in its space group.", "No lower state came from starting with parallel or opposed spins."]}, "run_times": {"relaxation_and_ground_state": ["Our DFT code, r²SCAN single point, 8 runs (8 atoms): from 8 s (72 k-points, spin-polarised) to 23 s (600 k-points) on 4 vCPUs (AMD EPYC), summing to 2.1 min.", "Our DFT code, r²SCAN single point, 4 runs (16 atoms, spin-polarised, light settings): from 12 s (120 k-points) to 26 s (160 k-points) on 16 vCPUs (AMD EPYC), summing to 68 s.", "Our DFT code, r²SCAN relaxation, 2 runs (8 atoms): 9 s (300 k-points, 5 steps) and 15 s (600 k-points, 6 steps) on 16 vCPUs (AMD EPYC).", "Our DFT code, r²SCAN single point with band energies (8 atoms, 288 k-points, bands at 262 k-points): 10 s on 16 vCPUs (AMD EPYC).", "Together these used 36 vCPU-minutes."]}}